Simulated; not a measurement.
{"formula": "FeP5O15", "space_group": "P2_1/m", "property": "effective masses", "method": {"name": "r²SCAN+U+rVV10 without spin–orbit coupling or phonons, as the bare bands' conductivity masses, averaged over each edge's carriers at 300 K", "program": "The DFT code and BoltzTraP2 26.3.1"}, "notes": ["The layers lie in the ab plane.", "A carrier's mass is the harmonic mean over directions.", "The distance to the next band is the least at one k-point, among the states within 0.1 eV of the edge.", "A density-of-states mass is that of one band with both spins which would hold as many carriers.", "The moments are held in their order, which a real crystal may have lost at 300 K. Another order, even of nearly the same energy, can halve or double a heavy mass.", "Values are capped at 50 mₑ. A heavier mass is only rough, and the interpolation's noise can make it far too light.", "These masses can depend strongly on the U, and with the same U two codes differed by a quarter in one of our tests. Real carriers in such a crystal may hop as small polarons, which are left out.", "Coordinates of k are in the reciprocal axes of the conventional cell.", "The remaining notes are on the crystal's structure and ground state.", "In our tests on oxides, the gap in r²SCAN with a U missed measured ones by 0.5 eV on average, and was about as often too wide as too narrow.", "r²SCAN+U+rVV10 can choose the wrong magnetic order, or give one to a crystal that really has none."], "caution": "Some of these results are doubtful; see the notes after them.", "values": {"electron_mass_mₑ": "over 50", "electron_masses_by_direction_mₑ": {"at 24° from a": "over 50", "at 6° from [101]": "over 50", "along b": "over 50"}, "electron_mass_within_layers_mₑ": "over 50", "electron_density_of_states_mass_mₑ": 18, "effective_density_of_conduction_states_at_300_K_per_cm3": 2e+21, "conduction_bottom_at": "zone-boundary point k = (0, 0, 0.5)", "distance_to_the_next_conduction_band_of_its_spin_eV": 0.0, "distance_to_the_conduction_bottom_of_the_other_spin_eV": "over 5", "hole_mass_mₑ": 5.3, "hole_masses_by_direction_mₑ": {"along b": 3.4, "at 2° from a": 4.1, "at 2° from the normal to the ab plane": 37}, "hole_mass_within_layers_mₑ": 3.7, "hole_density_of_states_mass_mₑ": 4.0, "effective_density_of_valence_states_at_300_K_per_cm3": 2e+20, "valence_top_at": "zone-boundary point k = (0.5, 0, 0)", "distance_to_the_next_valence_band_of_its_spin_eV": 0.0, "distance_to_the_valence_top_of_the_other_spin_eV": 0.09}, "structure": {"cell": {"a": 5.062, "b": 13.595, "c": 8.843, "beta": 105.73}, "sites": [["Fe", "2a", 0, 0, 0], ["P", "2e", 0.453, 0.25, 0.5104], ["P", "4f", 0.418, 0.0741, 0.3241], ["P", "4f", 0.4747, 0.6408, 0.97], ["O", "2e", 0.4149, 0.25, 0.6729], ["O", "2e", 0.4184, 0.25, -0.0033], ["O", "2e", 0.7574, 0.25, 0.5315], ["O", "4f", 0.1808, 0.018, 0.2273], ["O", "4f", 0.2018, 0.6284, 1.0006], ["O", "4f", 0.2972, 0.075, 0.9454], ["O", "4f", 0.2982, 0.1613, 0.407], ["O", "4f", 0.3488, 0.5213, 0.5602], ["O", "4f", 0.429, 0.6332, 0.7833]], "relaxed_in": "r²SCAN+U+rVV10 (U = 2.5 eV on Fe)", "starting_structure": "a calculated one from the Alexandria database"}, "ground_state": {"method": "r²SCAN+U+rVV10", "program": "dft", "energy_above_hull_meV_per_atom": 126, "magnetic_order": "ferromagnetic"}, "notes_on_the_results": {"notes": ["Electrons, whose edge lies at the zone-boundary point k = (0, 0, 0.5): 160 mₑ at 24° from a, 290 at 6° from [101] and 670 along b, with a harmonic mean of 270. Within the layers the mass runs from 170 mₑ along a to 670 along b, with a harmonic mean of 270. Their density-of-states mass, that of one band with both spins which would hold as many carriers as all their valleys do, is 18.4 mₑ. At the edge's own wavevector, the next band of its spin lies 0.01 eV higher. Among the states within 0.1 eV of the edge, that vertical distance falls to zero. The other spin's edge lies about 5.47 eV higher.", "HSE06 puts the conduction bottom at zone-boundary point k = (0.5, 0, −0.5), so the electrons' masses may differ from these.", "HSE06 puts the valence top at zone-boundary point k = (0.5, 0, −0.5), so the holes' masses may differ from these.", "The gap of these bands, 1.13 eV, is well under HSE06's, 2.51, but HSE06 can overstate the gaps of such compounds, so either may be the nearer."], "on_the_method": {"known_error": "We have no test on magnets or on bands as narrow as its electrons' and holes', whose masses depend strongly on the functional and the U, and whose real carriers often hop as small polarons."}}, "run_times": {"this_property": ["r²SCAN+U+rVV10 single point with band energies, 8 runs (42 atoms, 80 k-points, spin-polarised): from 51 s (bands at 2 k-points) to 3.0 min (bands at 227 k-points) on 16 vCPUs (AMD EPYC), summing to 16 min.", "BoltzTraP2, band interpolation and Boltzmann transport (42 atoms, 18 bands, 301 irreducible k-points): 5 s on 4 vCPUs (AMD EPYC).", "Together these used 4.2 vCPU-hours."]}}